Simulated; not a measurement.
{"fragment": "HCHO", "formula": "CH2O", "covered_by": "C2H5*, 6 in the cell, or 5.9 a nm²", "face": "Ru(0001)", "about": "Part of a network of reactions for the thermal atomic layer deposition of Ru on itself. The slab was cut from the crystal at rev-vdW-DF2's lattice (a = 2.711, c = 4.276 Å), and is 6.4 Å thick, with its lowest 50% of atoms held. In rev-vdW-DF2's tests of this slab with Cl, CO and an adatom, a finer k-mesh than the energies' moved an energy of adsorption by up to 0.01 eV (0.5%), a wider cell (where the site was the same) by 0.01 eV (0.6%), and more held layers by 0.07 eV (3.3%), where the percentages are of those energies' mean size.", "method": "Plane-wave PAW DFT in our DFT code. rev-vdW-DF2 made the structures and vibrations, from starts that learned potentials proposed, and r²SCAN+rVV10, optB88-vdW and RPBE are single points on those structures. optB88-vdW is close kin to rev-vdW-DF2, so their agreement shows little. RPBE has no dispersion, so it binds large fragments too weakly, to the slab and to each other. A star marks what is adsorbed. Energies are electronic, with no zero-point energy unless they say so. PET-MAD ran with D3 dispersion. The slab is Ru64, with its lowest 32 atoms held, in a cell of 1.02 nm² by 25 Å, with a dipole correction. Its k-mesh is 2×2 shifted for structures and 3×3 shifted for energies, which are extrapolated from a Gaussian smearing of 0.2 eV. Each energy had a search for lower electronic states. rev-vdW-DF2's also tested for a magnet, and the other methods have spin only where it found one. In a bond or a structure the slab's atoms are marked (s) and the layer's (l), and z is from the slab's highest atom under the layer alone. Atoms count as bonded within 1.22 times the sum of their covalent radii plus 0.1 Å, and hollows of different stacking aren't told apart. Wavenumbers are with the slab held still, so by the reduced mass the stretch of a bond to one of its atoms is too low, by up to about half where that atom is much the lighter. The layer is held still too, so the stretch of a heavy atom's bond to one of its light atoms can be several times too low. The layer's copies are spectators, and whatever the equation names is added to them. Every structure has that same count, which stay whole on the slab but are arranged anew, and its energy is taken against the layer alone, as its own search arranged it, which needn't be the lowest way. What is added can squeeze the spectators into the rest of a small cell, which can cost more than on a wide face at this coverage. Only a metal atom that is added, bare or in a complex, may bond to spectators, and not if one of its ligands is their like. Any other bond to one counts as another species, and so as another step. Whether such a layer would form, or last at a process's temperature, isn't tested here.", "the_layer_alone_in_rev-vdW-DF2": {"copies_by_their_bonds": {"C to 3 Ru; H to 1 Ru": 2, "C to 1 Ru": 2, "C to 3 Ru; H to 1 Ru (×2)": 1, "C to 2 Ru; H to 1 Ru": 1}}, "known_errors": ["Against 9 binding energies of H, O and small molecules on Ru, Rh and Ir, derived from measurements, the mean absolute error was 0.33 eV (29% of the mean size) in rev-vdW-DF2, 0.49 (43%) in r²SCAN+rVV10, 0.33 (29%) in optB88-vdW and 0.29 (25%) in RPBE. In rev-vdW-DF2, all of them were too strong. RPBE's error is mostly that of NH₃ and two alkanes, which it binds too weakly or not at all. In rev-vdW-DF2, 7 differences between them of over 0.2 eV (0.61 on average) were 25% off, and 100% had the right sign. So rev-vdW-DF2 missed our pass mark (0.2 eV and 25%, with differences under 50% off and 85% right in sign). Trends between faces are barely tested. No measured case had a halogen, a precursor or a large ligand, or was on Mo or a compound.", "That check is of clean faces. Among spectators only two values were checked, water's binding among O on Ru and CO's barrier to burning among O on Rh (with 0.44 of a layer, against the measured 0.5), and the mean absolute error was 0.18 eV (20% of the mean size) in rev-vdW-DF2, 0.33 (37%) in r²SCAN+rVV10, 0.18 (21%) in optB88-vdW and 0.27 (30%) in RPBE. These are too few for a pass.", "A lower arrangement may exist. A fragment that is no step's reactant has seldom had such a start.", "Of 161 random states and tops on covered faces, a search twice as long from another seed found one lower by over 0.1 eV for 29 (18%), by 1.12 eV at most, and only a higher one for 25. It found one for 1 of the 2 that had none.", "In 14 random cases with no spin in the narrower cells, VASP's r²SCAN+rVV10 gave the saddles' heights over their two ends within 0.008 eV of this program's on average (1.0% of their mean size), and 0.04 eV at worst."], "search": "The learned potential PET-MAD relaxed 72 starts, and then 32 changes to the lowest. Another learned potential relaxed the lowest again. DFT relaxed 6 of the proposed structures. The given state is from one that was taken from the path of a step.", "reaction": "HCHO(g) → HCHO*", "its_energy_eV": {"covered": {"rev-vdW-DF2": -0.82, "r²SCAN+rVV10": -0.93, "optB88-vdW": -0.85, "RPBE": 0.14, "range": "1.07 eV, 156% of their mean size (0.11 eV without RPBE)", "signs": "differ, but only by RPBE's"}, "clean": {"rev-vdW-DF2": -1.39, "r²SCAN+rVV10": -1.61, "optB88-vdW": -1.36, "RPBE": -0.59}}, "rise_from_the_clean_face_eV": {"rev-vdW-DF2": 0.57, "r²SCAN+rVV10": 0.68, "optB88-vdW": 0.51, "RPBE": 0.72, "range": "0.21 eV, 34% of their mean size (0.17 eV without RPBE)", "signs": "agree"}, "in_rev-vdW-DF2": {"bonded": "C to 1 Ru; O to 2 Ru", "bonded_on_the_clean_face": "C to 1 Ru; O to 2 Ru", "bonds_to_the_slab_Å": {"C1–Ru(s)": [2.12], "O4–Ru(s)": [2.15, 2.24]}, "own_bonds_Å": {"C1–H2": 1.1, "C1–H3": 1.1, "C1–O4": 1.42}, "bader_charge_e": -0.68, "bader_charges_e": {"C1": 0.3, "H2": -0.01, "H3": 0.01, "O4": -0.98}, "work_function_eV": {"the_layer_alone": 3.65, "with_it": 3.94}, "wavenumbers_cm-1": "195 211 317 390 481 622 889 1084 1152 1419 2933 3007", "to_the_nearest_spectators_Å": ["H2–H(l) 1.93", "H2–H(l) 2.03", "H3–H(l) 2.06"], "structure_Å": "C1 0.00 0.00 1.94; H2 0.71 -0.61 2.52; H3 -0.22 0.94 2.46; O4 -1.19 -0.72 1.68; Ru(s) 0.70 0.29 -0.05; Ru(s) -0.69 -2.00 -0.08; Ru(s) -1.96 0.26 -0.07; H(l) 0.42 -2.49 2.17; H(l) 2.41 0.33 3.09; H(l) -1.04 2.65 3.25"}, "run_times": ["a search for a fragment's layers with the learned potential PET-MAD (141 atoms): 2,943 s on 16 vCPUs (AMD EPYC).", "anneals by molecular dynamics, and relaxations with a learned potential, and not DFT (106 atoms): 96 s on one shared H100.", "relaxations with a learned potential, and not DFT, 2 runs (106 to 110 atoms): 2 s each on one shared H100.", "rev-vdW-DF2 relaxation of a slab in our DFT code, 10 runs (106 to 110 atoms): 35 to 387 s each on 16 vCPUs (AMD EPYC, Intel Xeon).", "rev-vdW-DF2 single point on a slab in our DFT code, with a search for lower electronic states, 3 runs (106 to 110 atoms): 28 to 628 s each on 16 vCPUs (AMD EPYC, Intel Xeon).", "a search for a fragment's poses with the learned potential PET-MAD (68 atoms): 86 s on 16 vCPUs (AMD EPYC).", "a search for a fragment's poses among spectators with the learned potential PET-MAD (110 atoms): 648 s on 16 vCPUs (AMD EPYC).", "r²SCAN+rVV10 single point on a slab in our DFT code, with a search for lower electronic states, 2 runs (106 to 110 atoms): 183 to 196 s each on 16 vCPUs (AMD EPYC, Intel Xeon).", "optB88-vdW single point on a slab in our DFT code, with a search for lower electronic states, 2 runs (106 to 110 atoms): 52 to 188 s each on 16 vCPUs (AMD EPYC, Intel Xeon).", "RPBE single point on a slab in our DFT code, with a search for lower electronic states, 2 runs (106 to 110 atoms): 40 to 70 s each on 16 vCPUs (AMD EPYC).", "rev-vdW-DF2 force constants of an adsorbate by finite differences in our DFT code (110 atoms): 1,378 s on 16 vCPUs (Intel Xeon)."]}